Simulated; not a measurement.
{"formula": "Gd4ZrO4Se4", "space_group": "C2/m", "property": "Bader charges", "method": {"name": "r²SCAN, with Bader's analysis of the density", "program": "our DFT code", "known_error": "In our tests on over 100 crystals, our DFT code's and VASP's mean charges of an element differed by 0.01 e in the median, and by about 0.3 e at most, in perchlorates, where our DFT code's match a calculation with all the electrons."}, "notes": ["Sites are numbered by element in the order of the structure's list, and are given only where an element's atoms differ by 0.05 e or more.", "A Bader charge is not an oxidation state: in a salt it's usually smaller, and in an alloy it also counts how the atoms share the space.", "Our own script averages the atoms' charges, and gives any maximum of the density on a bond between two like atoms of a non-metal or metalloid to those atoms.", "The remaining notes are on the crystal's structure and ground state.", "The gap in r²SCAN is typically 20 to 30% too narrow, by our tests.", "r²SCAN can choose the wrong magnetic order, or give one to a crystal that really has none."], "caution": "The crystal's structure or ground state is in some doubt; see the notes after the results.", "structure": {"cell": {"a": 15.833, "b": 3.799, "c": 9.91, "beta": 117.1}, "sites": [["Gd", "4i", 0.2249, 0, 0.3317], ["Gd", "4i", 0.4735, 0, 0.6639], ["Zr", "2a", 0, 0, 0], ["O", "4i", 0.0542, 0, 0.2315], ["O", "4i", 0.3161, 0, 0.5881], ["Se", "4i", 0.1155, 0, 0.6294], ["Se", "4i", 0.3727, 0, 0.982]], "relaxed_in": "r²SCAN", "starting_structure": "a calculated one from the Open Quantum Materials Database"}, "values": {"mean_charges_e": {"Gd": 2.05, "Zr": 2.26, "O": -1.36, "Se": -1.25}, "charges_of_unlike_sites_e": {"Se1": -1.31, "Se2": -1.18}, "mean_basin_volumes_Å3": {"Gd": 15.9, "Zr": 11.9, "O": 12.5, "Se": 34.9}}, "ground_state": {"method": "r²SCAN", "program": "our DFT code", "energy_above_hull_meV_per_atom": 19, "magnetic_order": "antiferromagnetic", "kind_of_order_is_decided_in_this_method": false}, "notes_on_the_results": {"notes": ["The remaining notes are on the crystal's structure and ground state.", "The magnetic order is undecided, since the lowest states are too close to rank with confidence."]}, "run_times": {"this_property": ["Our DFT code, r²SCAN single point with Bader charges (26 atoms, 72 k-points, spin-polarised): 1.7 min on 16 vCPUs (Intel Xeon)."]}}